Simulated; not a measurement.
{"formula": "RuSbS", "space_group": "P2_1/c", "property": "band gap under pressure", "method": {"name": "r²SCAN, from cells of slightly less and more volume with the shape and atoms relaxed, at 0 K", "program": "dft", "known_error": "In our tests of r²SCAN on nine mostly stiff crystals without moments, the gap's dE/d ln V was on average 1.0 eV from the measured one and its dE/dP 7 meV per GPa, though a soft crystal's error per GPa can be many times that."}, "notes": ["The slopes leave out spin–orbit coupling, which can change them."], "caution": "The crystal's structure or ground state is in some doubt; see the notes after the results.", "structure": {"cell": {"a": 6.221, "b": 6.158, "c": 6.232, "beta": 111.59}, "sites": [["Ru", "4e", 0.204, 0.0124, 0.1974], ["Sb", "4e", 0.3506, 0.6287, 0.1291], ["S", "4e", 0.1471, 0.1321, 0.8204]], "relaxed_in": "r²SCAN", "starting_structure": "a calculated one from the Materials Project"}, "values": {"gap_slope_with_pressure_meV_per_GPa": 7.3, "gap_slope_with_log_volume_eV": -1.04, "least_direct_gap_slope_with_log_volume_eV": -2.43, "hydrostatic_bulk_modulus_GPa": 143}, "ground_state": {"method": "r²SCAN", "program": "dft", "energy_above_hull_meV_per_atom": 0, "band_gap_eV": 1.05, "band_gap_with_spin_orbit_eV": 1.05, "magnetic_order": "none"}, "notes_on_the_results": {"notes": ["With 2% less and more volume (steps of 0.02 in ln V), and the shape and atoms relaxed, the pressure changes by +2.99 and −2.71 GPa, which is a bulk modulus of 143 GPa. Each 1% of volume changes a by 0.34%, b by 0.31% and c by 0.34%, and the angles too.", "The r²SCAN gap changes by +21 meV when squeezed and by −20 meV when stretched, so dE/d ln V is −1.04 eV and dE/dP is 7.3 meV per GPa.", "The least direct gap changes by +50 meV when squeezed and by −48 meV when stretched, so its dE/d ln V is −2.43 eV and its dE/dP is 17.0 meV per GPa.", "The remaining notes are on the crystal's structure and ground state.", "Without spin–orbit coupling, a narrow gap in r²SCAN of a compound of Sb, Te, Hg or Tl can be too wide as well as too narrow."]}, "run_times": {"this_property": ["r²SCAN relaxation in a fixed cell, 7 runs (12 atoms, 180 k-points): from 12 s (3 steps) to 19 s (5 steps) on 16 vCPUs (AMD EPYC), summing to 1.8 min.", "r²SCAN single point with band energies, 3 runs (12 atoms): from 16 s (48 k-points, bands at 54 k-points) to 16 s (40 k-points, bands at 47 k-points) on 4 vCPUs, summing to 48 s.", "Together these used 32 vCPU-minutes."]}}